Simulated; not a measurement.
{"formula": "C14H26MgO20S2", "space_group": "P-1", "property": "band gap", "method": {"name": "HSE06, without phonons or spin–orbit coupling, but for the values that name the coupling", "program": "dft", "known_error": "In our tests on crystals of molecules or rare-gas atoms, HSE06's gap was 2 to 4.6 eV narrower than our G₀W₀'s and 3.8 narrower than one measured band gap, though 0.3 above one edge of absorption."}, "notes": ["Coordinates of k are in the reciprocal axes of the conventional cell."], "structure": {"cell": {"a": 6.738, "b": 6.713, "c": 14.341, "alpha": 78.35, "beta": 77.04, "gamma": 70.46}, "sites": [["Mg", "1a", 0, 0, 0], ["H", "2i", 0.0101, 0.0145, 0.8083], ["H", "2i", 0.0547, 0.5937, 0.0971], ["H", "2i", 0.0762, 0.1747, 0.1366], ["H", "2i", 0.1362, 0.628, 0.7261], ["H", "2i", 0.1907, 0.2977, 0.9085], ["H", "2i", 0.2438, 0.7387, 0.3476], ["H", "2i", 0.3679, 0.1769, 0.442], ["H", "2i", 0.4014, 0.613, 0.5767], ["H", "2i", 0.378, 0.0659, 0.6748], ["H", "2i", 0.418, 0.8065, 0.9289], ["H", "2i", 0.4097, 0.8117, 0.0387], ["H", "2i", 0.493, 0.3946, 0.8248], ["H", "2i", 0.4985, 0.8433, 0.1709], ["C", "2i", 0.0512, 0.2277, 0.5224], ["C", "2i", 0.0835, 0.6683, 0.6567], ["C", "2i", 0.1212, 0.1694, 0.6164], ["C", "2i", 0.1338, 0.2742, 0.3485], ["C", "2i", 0.1684, 0.7125, 0.4827], ["C", "2i", 0.2002, 0.2226, 0.4373], ["C", "2i", 0.233, 0.6617, 0.573], ["O", "2i", -0.0063, 0.1768, 0.6939], ["O", "2i", -0.0038, 0.082, 0.1311], ["O", "2i", 0.0467, 0.2845, 0.9332], ["O", "2i", 0.2237, 0.3422, 0.1599], ["O", "2i", 0.3177, 0.7021, 0.4038], ["O", "2i", 0.3265, 0.8641, 0.9852], ["O", "2i", 0.329, 0.1087, 0.611], ["O", "2i", 0.4594, 0.3943, 0.2547], ["O", "2i", 0.4628, 0.0392, 0.243], ["O", "2i", 0.4585, 0.2729, 0.868], ["S", "2i", 0.3316, 0.2653, 0.2443]], "relaxed_in": "r²SCAN+rVV10", "starting_structure": "a measured one from the Crystallography Open Database"}, "values": {"band_gap_eV": 4.01, "gap_type": "direct", "valence_top_at": "zone-boundary point k = (0.5, 0, 0)", "conduction_bottom_at": "zone-boundary point k = (0.5, 0, 0)", "least_direct_gap_eV": 4.01, "band_gap_with_spin_orbit_eV": 4.01}, "ground_state": {"method": "r²SCAN+rVV10", "program": "dft", "energy_above_hull_meV_per_atom": 102, "band_gap_eV": 3.19, "magnetic_order": "none"}, "notes_on_the_results": {"notes": ["The valence bands are as high at the zone-boundary point k = (0.5, 0, 0.5), to within 0.01 eV.", "Spin–orbit coupling doesn't change the gap in r²SCAN on this structure, and so is taken not to change HSE06's."]}, "run_times": {"this_property": ["HSE06 single point with band energies (63 atoms, 12 k-points, bands at 6 k-points): 48 s on 16 vCPUs (Intel Xeon).", "r²SCAN single point, 2 runs (63 atoms): 8 s (18 k-points) and 32 s (72 k-points) on 16 vCPUs (Intel Xeon).", "r²SCAN single point with band energies, 2 runs (63 atoms, 18 k-points): 19 s (bands at 29 k-points) and 45 s (bands at 89 k-points) on 16 vCPUs (Intel Xeon).", "r²SCAN+SOC single point with band energies (63 atoms, 18 k-points, with a search for the band edges over many further k-points): 50 s on 16 vCPUs (Intel Xeon).", "Together these used 54 vCPU-minutes.", "Of these, the runs added for a study of the band edges with spin–orbit coupling (methods run: r²SCAN, r²SCAN+SOC) used 41 vCPU-minutes.", "A calculation may also rest on runs that weren't added for it."]}}